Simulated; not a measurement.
{"formula": "Nb2Se3", "space_group": "P2_1/m", "property": "plasma frequency and Fermi velocity", "method": {"name": "r²SCAN+rVV10", "program": "The DFT code and BoltzTraP2 26.3.1", "known_error": "In our tests on 28 metals, its plasma frequencies missed the measured ones by 13% in the median and were mostly too high, most of all in the magnets Fe and FeSn, at 1.7 and 2.6 times the measured."}, "notes": ["BoltzTraP2 interpolated the bands from 1900 irreducible k-points. The sums over the Fermi surface are at 300 K, without spin–orbit coupling. The plasma frequency is Drude's, unscreened. All electrons are taken to have one mean free path λ, which isn't calculated. Correlations that make electrons heavier are left out.", "These are the figures of the magnetic order that is given, and can change much with that order.", "The remaining notes are on the crystal's structure and ground state.", "A crystal with this formula and space group has been made, but this one began from another, predicted structure, and needn't have the same arrangement of atoms."], "caution": "The crystal's structure or ground state is in some doubt; see the notes after the results.", "structure": {"cell": {"a": 7.589, "b": 3.413, "c": 8.839, "beta": 106.26}, "sites": [["Nb", "2e", 0.0323, 0.25, 0.3832], ["Nb", "2e", 0.6259, 0.25, 0.1277], ["Se", "2e", 0.0944, 0.25, 0.8507], ["Se", "2e", 0.6136, 0.25, 0.836], ["Se", "2e", 0.7278, 0.25, 0.4602]], "relaxed_in": "r²SCAN+rVV10", "starting_structure": "a calculated one from the Alexandria database"}, "values": {"plasma_frequency_eV": 1.56, "rms_fermi_velocity_1e5_m_per_s": 2.5, "resistivity_times_mean_free_path_1e-16_ohm_m2": 53.7, "lowest_plasma_frequency_eV": 0.96, "highest_plasma_frequency_eV": 1.93, "resistivity_times_mean_free_path_along_best_axis_1e-16_ohm_m2": 37.2, "resistivity_times_mean_free_path_along_worst_axis_1e-16_ohm_m2": 131, "spin_polarisation_of_current_percent": -4}, "ground_state": {"method": "r²SCAN+rVV10", "program": "dft", "energy_above_hull_meV_per_atom": 81, "magnetic_order": "ferromagnetic", "kind_of_order_is_decided_in_this_method": false}, "notes_on_the_results": {"notes": ["The plasma frequency is 1.93 eV along b, 1.64 at 5° from the normal to the bc plane and 0.96 at 5° from c, with a root mean square of 1.56.", "The resistivity times λ is 37.2 × 10⁻¹⁶ Ω m² along b, 46.8 normal to the bc plane and 131 along c, with a harmonic mean of 53.7.", "The mean plasma frequency is 1.08 eV for the majority spin and 1.13 eV for the minority spin, which add in squares. In these sums the two spins have 0.13 and 0.20 states per eV and atom, with root-mean-square velocities of 2.74 and 2.32 × 10⁵ m/s. With one relaxation time, the current's spin polarisation is 4%, in favour of the minority spin.", "The remaining notes are on the crystal's structure and ground state.", "Another structure of this formula, a measured one (COD 2107255) in space group P2_1/m too but with its atoms arranged differently, lies 52 meV per atom below the crystal.", "The magnetic order is undecided, since the lowest states are too close to rank with confidence. DFT often gives a metal weak moments that the real one lacks, so this one's may not be real."]}, "run_times": {"this_property": ["r²SCAN+rVV10 single point with band energies, 9 runs (10 atoms, 384 k-points, spin-polarised): from 24 s (bands at 100 k-points) to 57 s (bands at 320 k-points) on 16 vCPUs (AMD EPYC), summing to 6.4 min.", "BoltzTraP2, band interpolation and Boltzmann transport, 4 runs (10 atoms): from 4 s (9 bands, 100 irreducible k-points) to 21 s (10 bands, 1,900 irreducible k-points) on 4 vCPUs (AMD EPYC), summing to 36 s.", "Together these used 1.8 vCPU-hours."]}}